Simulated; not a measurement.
{"series": "Capture at the levels of Li_Ga–Mg_Ga in wurtzite GaN", "what_changes": "the charge", "about": "These values are gathered from the members' own records, and the series may have further members that aren't given here. A pair of members is compared in the methods that have both. The methods disagree on it if two put it in opposite orders, each by more than any stated margin, and it's otherwise too close to tell if one is within that margin. Signs are counted likewise. A percentage is null where the mean size is within the margin. Agreement between methods doesn't show that they're right.", "quantities": [{"quantity": "the level above the valence band, in eV", "methods_and_checks": ["DFT, in supercells of 120 to 224 sites, with the screened hybrid HSE06, r²SCAN with 1/ε∞ of exact exchange (DD-r²SCAN), the middle-range hybrid HISS and plain r²SCAN. Each has its own band edges and its own curves, along the line between the two charges' minima. A small v is a vacancy. HSE06's levels passed their lab check, missing 55 measured ones, mostly in Si, Ge and GaN, by 0.13 eV on average (10% of the gap), while HISS's and r²SCAN's failed it. HSE06's differences within a host missed by 0.14 eV, nearly their own mean size, its only three in oxides were about 0.4 eV too shallow, and no gate oxide or silicon nitride was checked."], "members": [{"member": "(+1/0)", "note": "Its own record has further notes. The search for starts, in HSE06 or r²SCAN, met a state well under its own lowest Li_Ga–Mg_Ga(+1), at this charge or another, in which the host had rearranged further or another defect had formed. That state wasn't taken as a start.", "HSE06": 0.56, "DD-r²SCAN": 0.8, "HISS": 0.92, "r²SCAN": 0.03}, {"member": "(-1/-2)", "note": "Its own record has further notes.", "HSE06": 0.99, "DD-r²SCAN": 1.28, "HISS": 1.41, "r²SCAN": 0.57}, {"member": "(-2/-3)", "note": "Its own record has further notes.", "HSE06": 1.97, "DD-r²SCAN": 2.27, "HISS": 2.44, "r²SCAN": 1.45}], "agreement": {"margin": 0.03, "all methods": {"on_each_member's_sign": {"disagree": 0}, "on_each_pair's_order": {"disagree": 0}}, "DD-r²SCAN against HSE06": {"on_each_member's_sign": {"disagree": 0}, "on_each_pair's_order": {"disagree": 0}, "mean_difference": 0.277, "mean_absolute_difference_as_percent_of_the_mean_size": 23.6, "mean_absolute_difference_in_changes_between_members_as_percent_of_their_mean_size": 4.3}, "HISS against HSE06": {"on_each_member's_sign": {"disagree": 0}, "on_each_pair's_order": {"disagree": 0}, "mean_difference": 0.417, "mean_absolute_difference_as_percent_of_the_mean_size": 35.5, "mean_absolute_difference_in_changes_between_members_as_percent_of_their_mean_size": 7.8}, "r²SCAN against HSE06": {"on_each_member's_sign": {"disagree": 0}, "on_each_pair's_order": {"disagree": 0}, "mean_difference": -0.49, "mean_absolute_difference_as_percent_of_the_mean_size": 41.8, "mean_absolute_difference_in_changes_between_members_as_percent_of_their_mean_size": 7.8}}}, {"quantity": "the mean of the two charges' relaxation energies, in eV", "methods_and_checks": ["DFT, in supercells of 120 to 224 sites, with the screened hybrid HSE06, r²SCAN with 1/ε∞ of exact exchange (DD-r²SCAN), the middle-range hybrid HISS and plain r²SCAN. Each has its own band edges and its own curves, along the line between the two charges' minima. A small v is a vacancy. These missed their lab check: 20 in HSE06, mostly in GaN, were too large by 0.17 eV on average (53% of their mean), as an offset and not a factor, though changes within a host were good to 28%."], "members": [{"member": "(+1/0)", "note": "Its own record has further notes. HSE06's, DD-r²SCAN's and r²SCAN's rest on an extended curve.", "HISS": 1.12, "r²SCAN": 0.79}, {"member": "(-1/-2)", "note": "Its own record has further notes. HSE06's and DD-r²SCAN's rest on an extended curve.", "HSE06": 0.65, "DD-r²SCAN": 0.72, "r²SCAN": 0.23}, {"member": "(-2/-3)", "note": "Its own record has further notes.", "HSE06": 0.73, "r²SCAN": 0.56}]}, {"quantity": "the classical barrier to capturing an electron, in eV, where the level is in the gap and the curves give one under 2.5", "methods_and_checks": ["DFT, in supercells of 120 to 224 sites, with the screened hybrid HSE06, r²SCAN with 1/ε∞ of exact exchange (DD-r²SCAN), the middle-range hybrid HISS and plain r²SCAN. Each has its own band edges and its own curves, along the line between the two charges' minima. A small v is a vacancy. These missed their lab check: half of 16 in HSE06 were 0.12 to 2.3 eV where the measured activation energy is under 0.09, so a high one doesn't show that the real capture is slow."], "members": [{"member": "(+1/0)", "note": "Its own record has further notes."}, {"member": "(-1/-2)", "note": "Its own record has further notes. HSE06's, DD-r²SCAN's, HISS's and r²SCAN's rest on an extended curve."}, {"member": "(-2/-3)", "note": "Its own record has further notes.", "HSE06": 0.06, "r²SCAN": 0.02}]}, {"quantity": "the classical barrier to capturing a hole, in eV, where the level is in the gap and the curves give one under 2.5", "methods_and_checks": ["DFT, in supercells of 120 to 224 sites, with the screened hybrid HSE06, r²SCAN with 1/ε∞ of exact exchange (DD-r²SCAN), the middle-range hybrid HISS and plain r²SCAN. Each has its own band edges and its own curves, along the line between the two charges' minima. A small v is a vacancy. These missed their lab check: half of 16 in HSE06 were 0.12 to 2.3 eV where the measured activation energy is under 0.09, so a high one doesn't show that the real capture is slow."], "members": [{"member": "(+1/0)", "note": "Its own record has further notes. HSE06's, DD-r²SCAN's and r²SCAN's rest on an extended curve.", "HSE06": 0.04, "DD-r²SCAN": 0.01, "HISS": 0.01}, {"member": "(-1/-2)", "note": "Its own record has further notes. HSE06's, DD-r²SCAN's, HISS's and r²SCAN's rest on an extended curve."}, {"member": "(-2/-3)", "note": "Its own record has further notes. HSE06's, DD-r²SCAN's and HISS's rest on an extended curve."}]}]}